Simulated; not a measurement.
{"formula": "Li5AlS4", "space_group": "P2_1/m", "property": "dielectric response", "method": {"name": "r²SCAN perturbation theory, at 0 K", "program": "dft", "known_error": "In our tests against measurements, in r²SCAN, electronic permittivities of main-group and closed-shell compounds were typically 4% too high (65 crystals), and static ones under 20 were 4% off (85, mostly measured at room temperature)."}, "notes": ["The indices and the reflectance, at normal incidence, hold well below the gap and above the vibrations, and the polarisability is by Clausius and Mossotti's relation. A single permittivity is a mean over directions, and the single index and the reflectance follow from the mean electronic permittivity. The principal indices are listed lowest first, and the birefringence is their spread.", "Tensors have x along a and y in the plane of a and b, and a Born tensor is that of the atom at its site's listed position, with a row for each direction of the field. An element's sites are numbered in the structure's order.", "The listed frequencies are harmonic, at Γ and transverse, with each degenerate set given once. Stability away from Γ wasn't calculated.", "The remaining notes are on the crystal's structure and ground state.", "The gap in r²SCAN is typically 20 to 30% too narrow, by our tests."], "caution": "The crystal's structure or ground state is in some doubt; see the notes after the results.", "values": {"static_permittivity": 12.0, "electronic_permittivity": 3.98, "ionic_permittivity": 8.07, "refractive_index": 1.99, "principal_refractive_indices": [1.977, 1.983, 2.022], "birefringence": 0.045, "reflectance_below_the_gap": 0.11, "electronic_polarisability_Å3_per_formula_unit": 19.8, "static_permittivity_tensor": [[13.3, 0, 0.6], [0, 12.3, 0], [0.6, 0, 10.5]], "electronic_permittivity_tensor": [[4.09, 0, 0.01], [0, 3.93, 0], [0.01, 0, 3.91]], "born_charges_e": [{"site": "Li1", "mean": 1.22, "tensor": [[1.41, 0.01, 0.03], [-0.1, 1.2, 0.12], [-0.06, 0.16, 1.06]]}, {"site": "Li2", "mean": 1.29, "tensor": [[1.34, 0, 0], [0, 1.24, 0], [0.11, 0, 1.28]]}, {"site": "Li3", "mean": 0.96, "tensor": [[0.9, 0, 0.09], [0, 1.08, 0], [0.07, 0, 0.9]]}, {"site": "Li4", "mean": 0.95, "tensor": [[0.89, -0.1, -0.05], [-0.11, 0.91, 0.06], [-0.03, -0.09, 1.05]]}, {"site": "Al", "mean": 2.31, "tensor": [[2.3, 0, 0.02], [0, 2.39, 0], [0, 0, 2.24]]}, {"site": "S1", "mean": -1.88, "tensor": [[-2.4, 0, 0.04], [0, -1.65, 0], [0.02, 0, -1.61]]}, {"site": "S2", "mean": -1.9, "tensor": [[-1.76, 0, 0.16], [0, -1.65, 0], [0.14, 0, -2.28]]}, {"site": "S3", "mean": -1.95, "tensor": [[-1.78, -0.14, -0.12], [-0.15, -2.22, -0.36], [-0.11, -0.24, -1.85]]}], "infrared_active_frequencies_cm-1": [98, 135, 142, 155, 164, 178, 180, 186, 199, 204, 221, 226, 233, 241, 243, 254, 273, 299, 306, 326, 337, 366, 391, 398, 410, 420, 425, 438, 474, 482], "permittivity_that_each_adds": [0.93, 0.01, 1.07, 0.35, 1.17, 0.47, 0.35, 0.04, 0.15, 0.09, 0.43, 0.16, 0.48, 0.06, 0.12, 0.49, 0.29, 0.0, 0.04, 0.05, 0.01, 0.09, 0.38, 0.47, 0.08, 0.05, 0.06, 0.08, 0.05, 0.04], "other_optical_frequencies_cm-1": [95, 117, 134, 148, 148, 174, 177, 182, 197, 209, 220, 241, 249, 249, 297, 308, 323, 347, 372, 380, 392, 396, 413, 420, 454, 462, 468], "highest_polar_longitudinal_frequency_cm-1": 518}, "structure": {"cell": {"a": 6.227, "b": 7.785, "c": 6.867, "beta": 90.76}, "sites": [["Li", "2a", 0, 0, 0], ["Li", "2e", 0.0159, 0.25, 0.4642], ["Li", "2e", 0.3446, 0.25, 0.8347], ["Li", "4f", 0.354, 0.5154, 0.3343], ["Al", "2e", 0.6322, 0.25, 0.1739], ["S", "2e", 0.2687, 0.25, 0.175], ["S", "2e", 0.7522, 0.25, 0.8676], ["S", "4f", 0.243, 0.5147, 0.6697]], "relaxed_in": "r²SCAN", "starting_structure": "a calculated one from the Open Quantum Materials Database"}, "ground_state": {"method": "r²SCAN", "program": "dft", "energy_above_hull_meV_per_atom": 10, "magnetic_order": "none"}, "notes_on_the_results": {"notes": ["Of the 8.07 that the ions add to the mean permittivity, 1.17 comes from the vibration at 164 cm⁻¹ (kinetic energy 71% Li and 27% S), 1.07 from that at 142 cm⁻¹ (72% Li and 27% S) and 0.93 from that at 98 cm⁻¹ (68% Li and 30% S). The polar vibrations' mean frequency, weighted by what each adds and taken over inverse squares, is 168 cm⁻¹.", "The lowest optical vibration's kinetic energy is 70% S, 18% Li and 12% Al, and the highest one's 38% Li, 38% Al and 24% S.", "The structure's symmetry forbids piezoelectricity.", "The remaining notes are on the crystal's structure and ground state.", "The crystal lies 10 meV per atom above another structure of this formula, one built by analogy with a form of Li₅AlO₄, in space group Pmmn."]}, "run_times": {"this_property": ["r²SCAN DFPT Γ-point phonons, permittivity and Born charges with their ground state (20 atoms, 36 k-points, further k-points of its own for the field's response): 38 s on 16 vCPUs (AMD EPYC)."]}}